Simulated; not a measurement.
{"formula": "V4O9", "space_group": "Pnma", "property": "surface energy and work function", "of": {"face": "(0 0 1)", "termination": "half a plane of O, with O at 0.49 Å, half a plane of O at 0.63 Å, V at 1.08 Å, V (out of VO) at 1.30 Å, O (out of VO) at 1.74 Å, O at 2.12 Å, half a plane of O at 2.36 Å, half a plane of O at 3.06 Å, V2O at 3.43 Å, O at 3.75 Å, O at 3.96 Å, V2O at 4.27 Å, 2 O at 4.67 Å, O at 5.18 Å, 2 O at 5.33 Å, O at 5.58 Å, V at 5.78 Å, VO at 5.98 Å, VO at 6.42 Å, V at 6.62 Å, O at 6.81 Å, 2 O at 7.07 Å, O at 7.21 Å, 2 O at 7.73 Å and V2O at 8.12 Å beneath it as cut"}, "method": {"name": "r²SCAN on a slab", "program": "dft"}, "notes": ["The cut isn't flat, but goes round some atoms.", "The cut breaks 9.4 V–O (1.63 to 1.96 Å) bonds per nm², for the two new faces together.", "The slab is bare and stoichiometric. A learned potential (PET-OMat) chose its cut and starting positions, from which r²SCAN relaxed it.", "The remaining notes are on the crystal's structure and ground state.", "Without a U, r²SCAN can turn an insulating oxide or halide with moments into a metal.", "r²SCAN can give a metal moments that are too large, or that the real one lacks, and can choose the wrong order."], "caution": "Some of these results are doubtful; see the notes after them.", "structure": {"cell": {"a": 17.657, "b": 3.623, "c": 9.386}, "sites": [["V", "4c", 0.0069, 0.25, 0.2285], ["V", "4c", 0.185, 0.25, 0.045], ["V", "4c", 0.334, 0.25, 0.2947], ["V", "4c", 0.4196, 0.25, 0.9592], ["O", "4c", 0.051, 0.25, 0.4509], ["O", "4c", 0.108, 0.25, 0.1417], ["O", "4c", 0.1568, 0.25, 0.8434], ["O", "4c", 0.2603, 0.25, 0.1846], ["O", "4c", 0.2986, 0.25, 0.4889], ["O", "4c", 0.3331, 0.25, 0.9162], ["O", "4c", 0.4116, 0.25, 0.1585], ["O", "4c", 0.4546, 0.25, 0.4104], ["O", "4c", 0.4757, 0.25, 0.775]], "relaxed_in": "r²SCAN", "starting_structure": "a measured one from the Crystallography Open Database", "slab": {"atoms": 104, "thickness_A": 18.8, "surface_cell": {"a": 3.62, "b": 17.66, "gamma": 90.0}}}, "values": {"surface_energy_J_per_m2": null, "work_function_eV": null}, "ground_state": {"method": "r²SCAN", "program": "dft", "energy_above_hull_meV_per_atom": 7, "magnetic_order": "ferromagnetic"}, "notes_on_the_results": {"notes": ["The slab, or the cell that it's set against, may not have kept the crystal's state of spins and orbitals. More than 3.5 Å below the face, neighbouring atoms move 0.5 Å against each other as the slab relaxes, so it may no longer be a piece of this crystal. So its figures are unreliable, and none is given as a value.", "In r²SCAN+U (U = 1 eV on V) the crystal is a metal. Here it's relaxed and cut without the U, which our slabs keep only for closed shells, or for magnets with a clear gap. The slab's d or f electrons may still have settled in other orbitals than the crystal's, which isn't checked directly."], "on_the_method": {"known_error": "None applies, since it gives no value."}}, "run_times": {"this_property": ["The learned potential PET-OMat, first guess at the structure, which DFT may not use (52 atoms): 19 s on 4 vCPUs (Intel Xeon).", "The learned potential PET-OMat, screening and relaxations of candidate slabs, 6 runs: from 10 s (at most 96 atoms) to 16 min (at most 171 atoms, 9 faces) on 16 vCPUs (AMD EPYC), summing to 28 min.", "r²SCAN relaxation in a fixed cell, 3 runs (spin-polarised, cell with vacuum): from 3.2 min (52 atoms, 40 k-points, 10 steps) to 33 min (104 atoms, 30 k-points, 20 steps) on 16 vCPUs (AMD EPYC), summing to 49 min.", "r²SCAN single point, 5 runs (spin-polarised): from 1.9 min (52 atoms, 90 k-points, cell with vacuum) to 3.9 min (104 atoms, 45 k-points, cell with vacuum) on 16 vCPUs (AMD EPYC), summing to 14 min.", "r²SCAN single point (104 atoms, 60 k-points, spin-polarised, cell with vacuum): 13 min on 32 vCPUs (Intel Xeon).", "Together these used 31 vCPU-hours.", "These runs were for 3 cuts of its faces together."]}}